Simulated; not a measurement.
{"formula": "Ag3Au3Al2", "space_group": "P-62m", "property": "plasma frequency and Fermi velocity", "method": {"name": "r²SCAN", "program": "The DFT code and BoltzTraP2 26.3.1", "known_error": "In our tests on 28 metals, its plasma frequencies missed the measured ones by 13% in the median and were mostly too high, most of all in the magnets Fe and FeSn, at 1.7 and 2.6 times the measured."}, "notes": ["BoltzTraP2 interpolated the bands from 357 irreducible k-points. The sums over the Fermi surface are at 300 K, without spin–orbit coupling. The plasma frequency is Drude's, unscreened. All electrons are taken to have one mean free path λ, which isn't calculated. Correlations that make electrons heavier are left out."], "structure": {"cell": {"a": 7.334, "c": 2.899}, "sites": [["Ag", "3f", 0.231, 0, 0], ["Au", "3g", 0.5996, 0, 0.5], ["Al", "2c", "1/3", "2/3", 0]], "relaxed_in": "r²SCAN", "starting_structure": "a calculated one from the Alexandria database"}, "values": {"plasma_frequency_eV": 5.65, "rms_fermi_velocity_1e5_m_per_s": 9.03, "resistivity_times_mean_free_path_1e-16_ohm_m2": 15.1, "lowest_plasma_frequency_eV": 5.3, "highest_plasma_frequency_eV": 6.28, "resistivity_times_mean_free_path_along_best_axis_1e-16_ohm_m2": 11.3, "resistivity_times_mean_free_path_along_worst_axis_1e-16_ohm_m2": 18.3}, "ground_state": {"method": "r²SCAN", "program": "dft", "energy_above_hull_meV_per_atom": 6, "magnetic_order": "none"}, "notes_on_the_results": {"notes": ["The plasma frequency is 5.30 eV in the ab plane and 6.28 along c, with a root mean square of 5.65. On their own k-mesh, these sums have 0.25 states per eV and atom at the Fermi level.", "The resistivity times λ is 18.3 × 10⁻¹⁶ Ω m² in the ab plane and 11.3 along c, with a harmonic mean of 15.1."]}, "run_times": {"this_property": ["r²SCAN single point with band energies, 2 runs (8 atoms, 378 k-points): 20 s (bands at 72 k-points) and 27 s (bands at 144 k-points) on 4 vCPUs (AMD EPYC).", "r²SCAN single point with band energies, 3 runs (8 atoms, 378 k-points): from 15 s (bands at 357 k-points) to 17 s (bands at 320 k-points) on 16 vCPUs (AMD EPYC), summing to 49 s.", "BoltzTraP2, band interpolation and Boltzmann transport, 3 runs (8 atoms): from 7 s (4 bands, 72 irreducible k-points) to 9 s (4 bands, 357 irreducible k-points) on 4 vCPUs, summing to 25 s.", "Together these used 18 vCPU-minutes."]}}